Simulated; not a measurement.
{"formula": "Sr3BiMnO6", "space_group": "P2_1/c", "property": "magnetic ground state among collinear orders", "method": {"name": "r²SCAN+U (U = 1.7 eV on Mn)", "program": "dft", "known_error": "On oxides and halides with a U in our tests, it told rightly whether a magnet has a net moment or is an antiferromagnet in 158 of 184, missed measured ordered moments by 0.3 μB on average, and gave an order to 10 of 11 that really have none. Its competing phases and elements may have used any of our builds. Put on one zero, their energies agreed within 0.13 meV per atom in nine of ten, but about one magnetic run in fifty ended in another state."}, "notes": ["The moments are spins alone, and a site's is that within a sphere whose radius is about 0.4 of its atom's shortest bond.", "A label such as O3 counts that element's sites, in the structure's order.", "The values with spin–orbit coupling rest on a further run, with no atom moved and the spins started along c. All the others leave it out.", "In our tests on oxides, the gap in r²SCAN with a U missed measured ones by 0.5 eV on average, and was about as often too wide as too narrow."], "caution": "Some of these results are doubtful; see the notes after them.", "structure": {"cell": {"a": 5.282, "b": 24.058, "c": 7.469, "beta": 134.74}, "sites": [["Sr", "4e", 0.2527, 0.0569, 0.2615], ["Sr", "4e", 0.2357, 0.6715, 0.2286], ["Sr", "4e", 0.2386, 0.6723, 0.7301], ["Bi", "4e", 0.2555, 0.0589, 0.7454], ["Mn", "4e", 0.2631, 0.2447, 0.2694], ["O", "4e", 0.1586, 0.5621, 0.1502], ["O", "4e", 0.2752, 0.1455, 0.7789], ["O", "4e", 0.2592, 0.1542, 0.2638], ["O", "4e", 0.2632, 0.2493, 0.5196], ["O", "4e", 0.2365, 0.7507, 0.4802], ["O", "4e", 0.3288, 0.5525, 0.7417]], "relaxed_in": "r²SCAN+U (U = 1.7 eV on Mn)", "starting_structure": "a calculated one from the Materials Project"}, "values": {"magnetic_order": "antiferromagnetic", "kind_of_order_is_decided_in_this_method": true, "net_moment_μB_per_formula_unit": 0.0, "site_moments_μB": {"Mn": [3.13, -3.13], "O3": [0.09, -0.09]}, "with_spin_orbit": {"sizes_of_spin_moments_μB": {"Mn": 3.13}}, "without_it_on_the_same_k_points": {"sizes_of_spin_moments_μB": {"Mn": 3.13}}, "list_of_orders": [{"order": "the ground state's order (spins opposed in all of the Mn–Mn pairs at 3.77 Å, all at 3.78 Å and all at 11.93 Å)", "energy_meV_per_magnetic_atom": -50}, {"order": "spins opposed in all of the Mn–Mn pairs at 3.77 Å, all at 3.78 Å and none at 11.93 Å", "energy_meV_per_magnetic_atom": -50}, {"order": "spins opposed in all of the Mn–Mn pairs at 3.77 Å, none at 3.78 Å and all at 11.93 Å", "energy_meV_per_magnetic_atom": -31}, {"order": "spins opposed in all of the Mn–Mn pairs at 3.77 Å, none at 3.78 Å and none at 11.93 Å", "energy_meV_per_magnetic_atom": -31}, {"order": "parallel spins", "energy_meV_per_magnetic_atom": 0}]}, "ground_state": {"method": "r²SCAN+U", "program": "dft", "energy_above_hull_meV_per_atom": 0}, "notes_on_the_results": {"notes": ["By their coarse meshes of k-points, the list's energies can be several meV off.", "Spins are opposed in all of the Mn–Mn pairs at 3.74 Å and in all at 3.76 Å. The spins form alternating (001) layers, 2.7 Å apart. The pairs that O bridges at over 140° are Mn–O–Mn at 3.74 Å (179°) and 3.76 Å (179°), all opposed.", "This is the lowest state found from 13 collinear starts. The list's distances and energies, per Mn, are from rougher runs with fewer k-points, on the structure relaxed from parallel spins. With the two compared states relaxed and with the full k-points, this state lies 63 meV per Mn below parallel spins. The list leaves out further states, from −26 up. In the list, the state at 0 is a metal.", "The electrons with a U may settle in several states, and this is the lowest that a search found in this cell."]}}